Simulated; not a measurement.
{"formula": "Y4GeTe2S", "space_group": "P2/m", "property": "band gap", "method": {"name": "HSE06, without phonons or spin–orbit coupling, but for the values that name the coupling", "program": "dft", "known_error": "In our tests HSE06 closed several narrow gaps, of up to 0.3 eV, and an optical one of 0.75 eV. A zero can also be false where the real crystal has a lower symmetry."}, "notes": ["The calculation keeps the crystal's symmetry, so it could miss a gap that needs orbitals or charges to order, or atoms to pair."], "values": {"band_gap_eV": 0.0, "band_gap_with_spin_orbit_eV": 0.0}, "structure": {"cell": {"a": 7.154, "b": 4.154, "c": 7.416, "beta": 108.95}, "sites": [["Y", "2m", 0.2621, 0, 0.7872], ["Y", "2n", 0.2379, 0.5, 0.2171], ["Ge", "1a", 0, 0, 0], ["Te", "1f", 0, 0.5, 0.5], ["Te", "1g", 0.5, 0, 0.5], ["S", "1e", 0.5, 0.5, 0]], "relaxed_in": "r²SCAN+rVV10", "starting_structure": "a calculated one from the Alexandria database"}, "ground_state": {"method": "r²SCAN+rVV10", "program": "dft", "energy_above_hull_meV_per_atom": 14, "band_gap_eV": 0.0, "band_gap_with_spin_orbit_eV": 0.0, "magnetic_order": "none"}, "notes_on_the_results": {"notes": ["When HSE06 is made self-consistent with spin–orbit coupling, there is still no gap."]}, "run_times": {"this_property": ["HSE06 single point with band energies (8 atoms, 80 k-points, bands at 6 k-points): 26 s on 16 vCPUs (AMD EPYC).", "r²SCAN+SOC single point with band energies (8 atoms, 140 k-points, with a search for the band edges over many further k-points): 16 s on 16 vCPUs (AMD EPYC).", "HSE06+SOC single point with band energies (8 atoms, 80 k-points, bands at 2 k-points): 3.0 min on 16 vCPUs (AMD EPYC).", "r²SCAN single point (8 atoms, 50 k-points): 7 s on 4 vCPUs (AMD EPYC).", "r²SCAN single point (8 atoms, 420 k-points): 10 s on 16 vCPUs (AMD EPYC).", "r²SCAN single point with band energies (8 atoms, 240 k-points, bands at 324 k-points): 13 s on 16 vCPUs (AMD EPYC).", "Together these used 65 vCPU-minutes."]}}